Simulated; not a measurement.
{"material": "amorphous C₆₂H₃₈ at 2.084 g/cm³", "family": "covalent amorphous films", "design": {"base": "C", "second": "H", "second_percent": 38, "third": null, "third_percent": 0, "fourth": null, "fourth_percent": 0, "packing": 81}, "nominal_atomic_percent": {"C": 62.0, "H": 38.0}, "method": "One cell of this glass, which learned potentials quenched from the melt and DFT then relaxed. One cell's values scatter about the glass's. Springs hindered gas molecules from forming while it was hot, and where there is Si they also hinder any O from bonding to C or H. The density is an input. So fast a quench leaves far more dangling bonds than a real film has, and the composition may really crystallise or unmix. VASP then calculated the cells in r²SCAN+rVV10 at one k-point, without spin. A cell counts as relaxed if no force is over 0.15 eV/Å. A learned potential proposes how the ions follow a strain or a field, and directions in which it slides are pinned. That can leave one cell's modulus a fifth too high. The moduli are Voigt's averages, an upper bound. Neighbours are counted within 0.4 Å of the sum of their covalent radii but not across four-membered rings, and their means are over the atoms other than hydrogen. The mean bond length averages each kind of bond's median, and leaves out bonds to hydrogen. The formation energy is from the elements' crystals and molecules, whose runs had their own cutoff and k-meshes, with no correction. The electrons' responses are plain r²SCAN's. The spectrum is of independent electrons on a finer mesh, with the empty bands raised by HSE06's shift. The index is at 633 nm, from ε∞ in a finite field, with that spectrum's dispersion. A defect's absorption can pull a cell's index below √ε∞.", "check_against_measurements": {"summary": "Against measurements on deposited films, at their measured densities, this method's mean error, and its root-mean-square error in a change, were: Young's modulus 15% high and 31% (9 cases, and 4 with no value); index 31% high and 76% (10 cases, and 7 with no value); dielectric constant κ 4% low and 23% (13 cases, and 1 with no value). Over amorphous materials of all sorts, they were 1% high and 2% for 50 bond lengths, and 1% high and 13% for 53 coordination numbers. The index did no better than predicting no change. No formation energy or thermal conductivity was compared.", "properties": {"Young's modulus": {"bar": "missed, with an error in a change of 31%, against a bar of 22% and 143% for predicting no change", "least_change_taken_as_resolved": "37%"}, "dielectric constant κ": {"bar": "missed, with an error in a change of 23%, against a bar of 15% and 40% for predicting no change", "least_change_taken_as_resolved": "27%"}, "mean bond length": {"bar": "missed, with an error in a change of 2.7% among films, against a bar of 2% and 22% for predicting no change", "least_change_taken_as_resolved": "4%"}, "mean coordination number": {"bar": "missed, with an error in a change of 13% (15% among films), against a bar of 10% and 69% for predicting no change", "least_change_taken_as_resolved": "17%"}}, "failed": {"refractive index": "an error in a change of 76%, against a bar of 3.5% and 18% for predicting no change"}}, "atoms_in_the_cell": {"C": 85, "H": 52}, "density_g_per_cm3": 2.084, "youngs_modulus_gpa": 181.726, "mean_coordination": 3.412, "mean_bond_length_angstrom": 1.487, "formation_energy_ev_per_atom": 0.209, "pressure_gpa": 9.254, "bulk_modulus_gpa": 144.619, "shear_modulus_gpa": 70.405, "failures": [], "structure_from_the_learned_potential": {"cubic_cell_side_angstrom": 9.492, "positions_angstrom": {"C": [[8.009, 2.658, 1.979], [0.28, 7.821, 1.897], [4.01, 9.466, 3.099], [2.787, 3.379, 2.291], [8.883, 6.057, 5.014], [8.003, 9.049, 5.739], [7.622, 7.733, 3.69], [7.706, 3.314, 6.985], [5.851, 4.094, 5.535], [4.433, 4.212, 5.617], [3.697, 4.711, 4.581], [3.206, 1.813, 4.24], [8.132, 7.375, 7.722], [1.306, 1.036, 0.233], [8.418, 4.563, 9.114], [7.997, 1.199, 3.969], [4.643, 7.883, 7.651], [7.475, 0.474, 9.254], [9.473, 5.605, 8.98], [3.304, 4.858, 2.16], [5.287, 3.437, 8.942], [6.556, 1.074, 3.804], [6.015, 4.489, 0.105], [8.635, 6.852, 3.812], [5.967, 1.327, 2.634], [1.917, 1.704, 7.363], [6.547, 3.827, 4.33], [0.307, 9.17, 7.653], [4.613, 8.487, 9.01], [0.674, 2.162, 3.328], [6.61, 1.48, 0.209], [8.323, 8.774, 7.201], [2.338, 6.898, 1.161], [5.624, 5.58, 2.97], [2.901, 7.413, 4.658], [2.699, 2.655, 6.531], [5.899, 7.871, 5.546], [6.671, 2.063, 1.564], [7.376, 8.204, 2.286], [6.522, 4.422, 3.115], [7.056, 8.236, 4.969], [7.317, 0.065, 7.94], [2.192, 5.819, 1.991], [4.449, 5.462, 8.278], [9.402, 4.685, 4.705], [4.29, 8.106, 2.818], [1.14, 4.592, 3.79], [7.388, 4.719, 0.692], [4.495, 1.173, 2.362], [4.138, 5.516, 3.382], [9.274, 6.83, 8.101], [2.298, 4.28, 4.745], [6.699, 4.138, 6.686], [3.794, 2.415, 3.045], [1.195, 9.093, 4.767], [0.354, 0.025, 9.13], [3.795, 7.062, 3.566], [6.081, 0.239, 7.308], [5.457, 8.495, 6.747], [8.508, 3.387, 8.242], [4.314, 4.06, 8.081], [5.431, 5.689, 9.213], [7.657, 4.156, 2.125], [1.277, 3.426, 2.749], [0.979, 0.809, 6.87], [1.472, 7.97, 1.2], [8.623, 9.365, 0.44], [1.635, 9.073, 0.289], [3.339, 0.42, 4.239], [5.341, 1.321, 7.662], [3.72, 3.558, 6.828], [0.592, 0.825, 5.424], [8.619, 0.581, 5.12], [2.231, 1.784, 8.819], [8.696, 1.982, 3.105], [2.651, 8.881, 5.052], [2.32, 2.68, 5.082], [1.169, 5.795, 2.904], [0.162, 6.762, 2.819], [0.933, 2.139, 4.824], [0.915, 7.709, 7.608], [5.722, 2.079, 8.79], [1.318, 4.993, 8.643], [8.622, 8.615, 1.574], [4.04, 6.545, 7.366]], "H": [[5.63, 8.6, 9.388], [0.227, 2.779, 5.317], [7.022, 7.337, 1.711], [2.857, 9.0, 6.115], [0.626, 8.239, 5.098], [4.44, 1.525, 7.122], [8.61, 4.094, 4.305], [3.158, 6.848, 0.48], [8.527, 4.712, 2.463], [2.092, 5.736, 8.654], [2.961, 6.588, 7.257], [1.991, 4.701, 5.708], [0.734, 3.702, 1.844], [1.817, 7.627, 8.178], [4.332, 1.132, 1.285], [6.612, 8.95, 2.204], [5.99, 2.918, 1.486], [1.589, 4.268, 9.398], [5.962, 0.768, 4.65], [0.122, 6.553, 5.646], [4.905, 7.902, 1.961], [7.399, 5.795, 0.887], [2.224, 2.837, 9.059], [3.157, 6.84, 5.529], [4.405, 6.216, 6.401], [6.09, 6.373, 3.558], [0.074, 6.046, 0.486], [7.989, 5.97, 5.624], [7.894, 2.431, 6.382], [3.954, 4.898, 1.291], [5.328, 7.065, 5.125], [4.216, 0.002, 9.011], [4.62, 3.067, 3.337], [7.147, 6.962, 7.86], [1.339, 4.519, 7.666], [5.606, 5.956, 1.956], [1.041, 9.119, 3.691], [1.181, 7.415, 6.597], [2.778, 3.016, 1.269], [2.422, 8.919, 9.07], [3.266, 1.487, 8.997], [0.924, 1.546, 1.095], [1.927, 6.983, 4.4], [8.694, 2.628, 1.129], [6.509, 4.945, 7.382], [1.197, 1.303, 2.892], [0.137, 4.29, 5.685], [8.191, 2.5, 8.789], [7.352, 3.145, 4.515], [5.866, 6.641, 9.448], [4.076, 7.923, 0.243], [0.049, 3.182, 7.969]]}}, "structure_relaxed_by_dft": {"cubic_cell_side_angstrom": 9.492, "positions_angstrom": {"C": [[8.009, 2.646, 1.981], [0.283, 7.829, 1.903], [4.02, 9.474, 3.101], [2.777, 3.375, 2.275], [8.897, 6.062, 5.018], [8.001, 9.043, 5.742], [7.628, 7.736, 3.697], [7.717, 3.301, 7.001], [5.86, 4.102, 5.564], [4.43, 4.239, 5.624], [3.697, 4.722, 4.574], [3.21, 1.815, 4.239], [8.139, 7.365, 7.71], [1.318, 1.059, 0.227], [8.402, 4.568, 9.118], [8.002, 1.191, 3.977], [4.644, 7.912, 7.67], [7.463, 0.472, 9.252], [9.478, 5.61, 8.967], [3.307, 4.851, 2.133], [5.277, 3.457, 8.954], [6.545, 1.085, 3.826], [6.03, 4.504, 0.102], [8.633, 6.849, 3.809], [5.963, 1.315, 2.645], [1.928, 1.703, 7.352], [6.551, 3.808, 4.352], [0.309, 9.177, 7.657], [4.62, 8.489, 9.046], [0.679, 2.144, 3.313], [6.587, 1.471, 0.215], [8.32, 8.765, 7.2], [2.32, 6.89, 1.123], [5.622, 5.576, 2.985], [2.882, 7.404, 4.633], [2.692, 2.665, 6.536], [5.879, 7.879, 5.548], [6.668, 2.044, 1.572], [7.381, 8.213, 2.285], [6.512, 4.392, 3.126], [7.042, 8.235, 4.976], [7.314, 0.073, 7.934], [2.188, 5.809, 1.953], [4.494, 5.493, 8.243], [9.396, 4.68, 4.699], [4.307, 8.109, 2.809], [1.131, 4.583, 3.772], [7.388, 4.719, 0.728], [4.491, 1.193, 2.364], [4.13, 5.512, 3.352], [9.281, 6.834, 8.105], [2.287, 4.274, 4.736], [6.713, 4.145, 6.712], [3.785, 2.419, 3.034], [1.203, 9.093, 4.766], [0.356, 0.053, 9.133], [3.795, 7.062, 3.54], [6.08, 0.251, 7.306], [5.456, 8.51, 6.757], [8.49, 3.353, 8.279], [4.335, 4.086, 8.068], [5.488, 5.714, 9.165], [7.665, 4.135, 2.144], [1.269, 3.415, 2.73], [0.976, 0.812, 6.865], [1.473, 7.983, 1.206], [8.626, 9.388, 0.448], [1.642, 9.096, 0.311], [3.354, 0.421, 4.25], [5.335, 1.328, 7.674], [3.711, 3.577, 6.824], [0.595, 0.82, 5.423], [8.621, 0.573, 5.121], [2.259, 1.784, 8.804], [8.701, 1.966, 3.105], [2.658, 8.868, 5.053], [2.32, 2.694, 5.077], [1.159, 5.78, 2.876], [0.149, 6.742, 2.794], [0.94, 2.134, 4.81], [0.923, 7.723, 7.622], [5.71, 2.09, 8.798], [1.303, 4.963, 8.603], [8.631, 8.641, 1.586], [4.026, 6.586, 7.372]], "H": [[5.642, 8.643, 9.399], [0.223, 2.778, 5.286], [7.021, 7.346, 1.714], [2.865, 8.978, 6.121], [0.629, 8.238, 5.098], [4.425, 1.52, 7.136], [8.582, 4.101, 4.315], [3.119, 6.834, 0.408], [8.531, 4.698, 2.487], [2.107, 5.68, 8.629], [2.939, 6.643, 7.325], [1.981, 4.711, 5.693], [0.718, 3.688, 1.825], [1.818, 7.648, 8.213], [4.337, 1.15, 1.282], [6.614, 8.963, 2.211], [5.983, 2.9, 1.517], [1.546, 4.217, 9.352], [5.961, 0.79, 4.685], [0.154, 6.543, 5.647], [4.928, 7.909, 1.952], [7.413, 5.797, 0.93], [2.304, 2.84, 9.041], [3.113, 6.788, 5.488], [4.352, 6.29, 6.384], [6.081, 6.343, 3.607], [0.097, 6.025, 0.484], [8.003, 5.969, 5.633], [7.94, 2.437, 6.375], [3.974, 4.876, 1.271], [5.278, 7.1, 5.115], [4.159, 9.465, 9.107], [4.598, 3.096, 3.343], [7.155, 6.939, 7.845], [1.291, 4.507, 7.615], [5.638, 5.961, 1.972], [1.05, 9.119, 3.686], [1.215, 7.429, 6.615], [2.778, 3.003, 1.253], [2.425, 8.925, 9.088], [3.287, 1.456, 8.971], [0.935, 1.607, 1.07], [1.911, 7.009, 4.324], [8.698, 2.6, 1.133], [6.524, 4.942, 7.423], [1.2, 1.28, 2.876], [0.128, 4.281, 5.683], [8.203, 2.464, 8.836], [7.354, 3.125, 4.545], [5.889, 6.669, 9.458], [4.14, 7.855, 0.268], [0.043, 3.168, 8.015]]}}, "run_times": ["melt and quenches on learned NEPs in LAMMPS, and an anneal on PET-MAD-S 1.6, 6 runs (136 to 137 atoms): 8,360 to 8,798 s each on 4 vCPUs (AMD EPYC).", "r²SCAN+rVV10 relaxation in VASP, 6 runs (136 to 137 atoms): 298 to 541 s each on 16 vCPUs (AMD EPYC, Intel Xeon).", "r²SCAN response to a field in VASP, with no result, 2 runs: 2,312 to 3,628 s each on 16 vCPUs (AMD EPYC, Intel Xeon).", "r²SCAN+rVV10 elastic constants in VASP, 6 runs (136 to 137 atoms): 654 to 1,258 s each on 16 vCPUs (AMD EPYC, Intel Xeon).", "HSE06 levels in VASP, 4 runs (136 to 137 atoms): 48 to 93 s each on 16 vCPUs (AMD EPYC, Intel Xeon).", "r²SCAN optical spectrum in VASP, 4 runs (136 to 137 atoms): 237 to 426 s each on 16 vCPUs (AMD EPYC, Intel Xeon).", "r²SCAN response to a field in VASP, 2 runs (137 atoms): 815 to 1,288 s each on 16 vCPUs (AMD EPYC).", "r²SCAN+rVV10 force constants in VASP (137 atoms): 936 s on 16 vCPUs (AMD EPYC).", "r²SCAN+rVV10 force constants in VASP, with no result: 425 s on 16 vCPUs (Intel Xeon)."]}